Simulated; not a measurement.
{"formula": "Rb3CuHg2F9", "space_group": "C2/m", "property": "magnetic ground state among collinear orders", "method": {"name": "r²SCAN+U (U = 3 eV on Cu)", "program": "dft", "known_error": "It can choose the wrong order, or give one to a crystal that really has none, and on three antiferromagnets of divalent Cu in our tests, r²SCAN with a U made the strongest coupling 1.3 to 1.9 times the measured one. Its competing phases and elements may have used any of our builds. Put on one zero, their energies agreed within 0.13 meV per atom in nine of ten, but about one magnetic run in fifty ended in another state."}, "notes": ["The moments are spins alone, and a site's is that within a sphere whose radius is about 0.4 of its atom's shortest bond.", "A label such as F4 counts that element's sites, in the structure's order.", "The values with spin–orbit coupling rest on a further run, with no atom moved and the spins started along c. All the others leave it out.", "In our tests on five chlorides and bromides, the gap in r²SCAN with a U was up to 1.5 eV too narrow. We have tested no fluoride, whose gap may be several eV too narrow.", "With a U, an order of the d orbitals can distort a crystal far more than it really does."], "caution": "Some of these results are doubtful; see the notes after them.", "values": {"magnetic_order": "antiferromagnetic", "kind_of_order_is_decided_in_this_method": true, "net_moment_μB_per_formula_unit": 0.0, "site_moments_μB": {"Cu": [0.79, -0.79], "F4": [0.04, -0.04]}, "with_spin_orbit": {"sizes_of_spin_moments_μB": {"Cu": 0.79}}, "without_it_on_the_same_k_points": {"sizes_of_spin_moments_μB": {"Cu": 0.79}}, "list_of_orders": [{"order": "the ground state's order (spins opposed in all of the Cu–Cu pairs at 6.12 Å, half at 6.24 Å and all at 7.60 Å)", "energy_meV_per_magnetic_atom": -2.6}, {"order": "spins opposed in all of the Cu–Cu pairs at 6.12 Å, half at 6.24 Å and none at 7.60 Å", "energy_meV_per_magnetic_atom": -2.5}, {"order": "spins opposed in none of the Cu–Cu pairs at 6.12 Å, none at 6.24 Å and all at 7.60 Å", "energy_meV_per_magnetic_atom": -0.6}, {"order": "parallel spins", "energy_meV_per_magnetic_atom": 0}]}, "structure": {"cell": {"a": 10.865, "b": 6.121, "c": 7.599, "beta": 90.76}, "sites": [["Rb", "2a", 0, 0, 0], ["Rb", "4i", 0.3301, 0, 0.6753], ["Cu", "2c", 0, 0, 0.5], ["Hg", "4i", 0.3391, 0, 0.1857], ["F", "2b", 0, 0.5, 0], ["F", "4e", 0.25, 0.25, 0], ["F", "4i", 0.1825, 0, 0.3655], ["F", "8j", 0.0579, 0.2231, 0.6608]], "relaxed_in": "r²SCAN+U (U = 3 eV on Cu)", "starting_structure": "a calculated one from the Alexandria database"}, "ground_state": {"method": "r²SCAN+U", "program": "dft", "energy_above_hull_meV_per_atom": 7}, "notes_on_the_results": {"notes": ["By their coarse meshes of k-points, the list's energies can be several meV off.", "The crystal's relaxation began in space group P-3m1 with 15 atoms in the primitive cell, and didn't keep that symmetry.", "Spins are opposed in all of the Cu–Cu pairs at 6.12 Å and in half at 6.24 Å. The spins form alternating (−1 1 1) layers, 4.4 Å apart. With its spins parallel, the net moment is 1.00 μB per formula unit, which counts the spin outside the spheres too.", "This is the lowest state found from seven collinear starts. The list's distances and energies, per Cu, are from rougher runs with fewer k-points, on the structure relaxed from parallel spins. With the full k-points, and relaxed only where that promised a gain, this state lies 2.6 meV per Cu below parallel spins. Relaxing this order promised next to no gain, so its structure is the one to which the parallel start relaxed. The list leaves out further states, from +0.4 up.", "The electrons with a U may settle in several states, and this is the lowest that a search found in this cell. The orbitals with a U have less symmetry than the starting structure, and the atoms were free to follow. A run that starts from free atoms' orbitals, with high parallel spins, ends instead in a metal. That lies 26 meV per atom above the lowest state that a search of the orbitals finds, with both on a starting guess that a learned potential had relaxed and DFT hadn't."]}}